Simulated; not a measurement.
{"formula": "C8H6Br2HgN4", "space_group": "P2_1/c", "property": "Seebeck coefficient against doping and temperature", "of": {"carriers": "holes"}, "method": {"name": "Boltzmann equation at a constant relaxation time, on HSE06's bands with spin–orbit coupling, as our own script fitted them to its levels and r²SCAN's", "program": "The DFT code and BoltzTraP2 26.3.1", "known_error": "In our only tests with gaps over 1 eV in r²SCAN, on three oxides and TiCoSb, whose gaps reach 2.2 eV, it fell short of all 14 measured coefficients, typically by a third. Our checks add no k-points between the lines that a note describes, so a value can occasionally be off by several times what they show, above all where many bands cross near an edge, as in a supercell."}, "notes": ["Each mass is that of one parabolic band with as many holes and the same conductivity or Seebeck coefficient.", "The values without an axis are for grains of all orientations side by side. In so low a symmetry the axes are the conductivity's principal ones, which are found anew at each doping and temperature.", "While one sign of carrier conducts, the coefficient depends on how the relaxation time changes with energy, and not on its length. The second set of values has scattering in proportion to the density of states, which in doped crystals missed measurements by more, nearly always falling short, and sometimes had the wrong sign.", "The highest power factor is sought among the dopings of 10¹⁷ to 10²¹ per cm³ that give the coefficient the carriers' own sign, and leave the Fermi level within 0.5 eV of the gap.", "Doping only moves the Fermi level in the static crystal's bands, which is crude at 10²¹ per cm³. Phonon drag and polarons are left out, and whether the crystal can be so doped or so heated isn't calculated.", "The remaining notes are on the crystal's structure and ground state.", "The gap in r²SCAN+rVV10 is typically 20 to 30% too narrow, by our tests."], "structure": {"cell": {"a": 10.716, "b": 3.947, "c": 12.744, "beta": 93.95}, "sites": [["Hg", "2a", 0, 0, 0], ["C", "4e", 0.2466, 0.2096, 0.3494], ["C", "4e", 0.3239, 0.0001, 0.9944], ["C", "4e", 0.3682, 0.1531, 0.3212], ["C", "4e", 0.4457, 0.0623, 0.967], ["N", "4e", 0.2255, 0.1133, 0.9354], ["N", "4e", 0.4674, 0.2341, 0.8793], ["H", "4e", 0.166, 0.1108, 0.3031], ["H", "4e", 0.3057, 0.6453, 0.5639], ["H", "4e", 0.3858, 0.0124, 0.2504], ["Br", "4e", 0.0906, 0.5978, 0.1413]], "relaxed_in": "r²SCAN+rVV10", "starting_structure": "a measured one from the Crystallography Open Database"}, "values": {"net_doping_per_cm3": [1e+18, 1e+19, 1e+20, 1e+21], "seebeck_coefficient_microvolt_per_K": {"300 K": [568, 371, 185, 60], "600 K": [662, 464, 270, 104], "900 K": [713, 514, 318, 133]}, "seebeck_coefficient_with_scattering_by_density_of_states_microvolt_per_K": {"300 K": [507, 311, 140, -6], "600 K": [600, 402, 209, 36], "900 K": [651, 453, 257, 74]}, "seebeck_coefficient_by_axis_microvolt_per_K": {"best conducting": {"300 K": [574, 377, 189, 43], "600 K": [654, 456, 260, 81], "900 K": [696, 498, 300, 109]}, "second": {"300 K": [559, 362, 175, 125], "600 K": [661, 463, 273, 178], "900 K": [758, 560, 370, 196]}, "third": {"300 K": [524, 329, 164, 91], "600 K": [733, 536, 349, 125], "900 K": [754, 556, 354, 152]}}, "conductivity_over_relaxation_time_1e18_per_ohm_m_s": {"300 K": [0.021, 0.21, 2.0, 15], "600 K": [0.017, 0.17, 1.7, 13], "900 K": [0.014, 0.14, 1.3, 11]}, "conductivity_over_relaxation_time_by_axis_1e18_per_ohm_m_s": {"best conducting": {"300 K": [0.048, 0.48, 4.7, 35], "600 K": [0.04, 0.4, 3.8, 27], "900 K": [0.029, 0.29, 2.9, 21]}, "second": {"300 K": [0.0099, 0.098, 0.92, 6.5], "600 K": [0.0076, 0.076, 0.73, 7.2], "900 K": [0.0065, 0.065, 0.65, 6.9]}, "third": {"300 K": [0.0049, 0.048, 0.37, 4.6], "600 K": [0.0045, 0.045, 0.45, 4.5], "900 K": [0.0048, 0.048, 0.48, 4.1]}}, "fermi_level_below_the_valence_band_top_eV": {"300 K": [-0.11, -0.04, 0.03, 0.17], "600 K": [-0.27, -0.15, -0.03, 0.14], "900 K": [-0.47, -0.29, -0.11, 0.11]}, "conductivity_mass_in_electron_masses": {"300 K": [1.3, 1.3, 1.4, 1.8], "600 K": [1.6, 1.6, 1.7, 2.2], "900 K": [2.1, 2.1, 2.1, 2.6]}, "seebeck_mass_in_electron_masses": {"300 K": [1.8, 1.8, 1.8, 2.0], "600 K": [1.8, 1.8, 1.9, 1.9], "900 K": [1.8, 1.8, 1.8, 1.7]}, "highest_power_factor_over_relaxation_time_1e10_W_per_m_K2_s": {"300 K": 7.1, "600 K": 16, "900 K": 21}, "doping_at_that_power_factor_per_cm3": {"300 K": 2e+20, "600 K": 4e+20, "900 K": 6e+20}, "seebeck_coefficient_at_that_power_factor_microvolt_per_K": {"300 K": 149, "600 K": 158, "900 K": 177}, "gap_of_these_bands_eV": 3.09}, "ground_state": {"method": "r²SCAN+rVV10", "program": "dft", "energy_above_hull_meV_per_atom": 273, "magnetic_order": "none"}, "notes_on_the_results": {"notes": ["The bands are r²SCAN's, corrected by a fit to HSE06's own levels at 48 k-points. Near the edges the fit misses a point that is left out of it by about 8 meV, on average.", "The bands have a gap of 3.09 eV, against a gap of 2.18 eV in r²SCAN with spin–orbit coupling.", "The sums count the calculated bands' states within 1.2 eV of the band edges, with BoltzTraP2's limit on the Fermi function's argument (fd._FD_XMAX) set to 60. For the second set, our script finds the mean squared velocity at each energy in bins of 0.005 meV, on up to eight randomly shifted k-meshes.", "BoltzTraP2 interpolated the bands from 784 k-points that symmetry leaves distinct, and misses further points near the edges by about 1 meV. The crystal's lattice planes lie up to 12.7 Å apart, so each k-point near a band edge was put on a line of 16 across the zone, at right angles to those planes. As a check, the sums were repeated with lines of half as many, and with a Fourier series that is smoother from one line to the next, each time with other random shifts. That changes the given tables of Seebeck coefficients and conductivities by 4% or less, with a coefficient's size taken as at least 86 μV/K and at most 500.", "The remaining notes are on the crystal's structure and ground state.", "Its volume ends 5% smaller than in the measured structure from which it began. The calculation leaves out thermal and zero-point expansion."]}, "run_times": {"this_property": ["r²SCAN single point (42 atoms, 20 k-points): 19 s on 4 vCPUs (AMD EPYC).", "r²SCAN single point (42 atoms, 84 k-points): 17 s on 16 vCPUs (AMD EPYC).", "r²SCAN single point with band energies, 3 runs (42 atoms, 20 k-points): from 7 s (bands at 10 k-points) to 19 s (bands at 65 k-points) on 16 vCPUs (AMD EPYC), summing to 41 s.", "r²SCAN+SOC single point with band energies, 7 runs (42 atoms, 20 k-points): from 24 s (bands at 6 k-points) to 90 s (bands at 55 k-points) on 16 vCPUs, summing to 7.2 min.", "Gaussian-process model of a hybrid's correction to the bands, 4 runs: 1 to 2 s each on 4 vCPUs (Intel Xeon), summing to 6 s.", "HSE06+SOC single point with band energies, 6 runs (42 atoms, 10 k-points, light settings): from 97 s (bands at 6 k-points) to 3.7 min (bands at 9 k-points) on 32 vCPUs (Intel Xeon), summing to 15 min.", "r²SCAN+SOC single point with band energies, 8 runs (42 atoms, 20 k-points): from 58 s to 1.7 min (both of those: bands at 73 k-points) on 16 vCPUs (Intel Xeon), summing to 11 min.", "BoltzTraP2, band interpolation and Boltzmann transport, 3 runs (42 atoms, 17 bands): from 11 s (400 irreducible k-points) to 22 s (784 irreducible k-points) on 4 vCPUs, summing to 51 s.", "Together these used 13 vCPU-hours."]}}